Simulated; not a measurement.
{"formula": "Ni2PtAu", "space_group": "Pmmm", "property": "plasma frequency and Fermi velocity", "method": {"name": "r²SCAN", "program": "The DFT code and BoltzTraP2 26.3.1", "known_error": "In our tests on 28 metals, its plasma frequencies missed the measured ones by 13% in the median and were mostly too high, most of all in the magnets Fe and FeSn, at 1.7 and 2.6 times the measured."}, "notes": ["BoltzTraP2 interpolated the bands from 1467 irreducible k-points. The sums over the Fermi surface are at 300 K, without spin–orbit coupling. The plasma frequency is Drude's, unscreened. All electrons are taken to have one mean free path λ, which isn't calculated. Correlations that make electrons heavier are left out.", "These are the figures of the magnetic order that is given, and can change much with that order.", "The remaining notes are on the crystal's structure and ground state.", "r²SCAN can give a metal moments that are too large, or that the real one lacks, and can choose the wrong order."], "structure": {"cell": {"a": 2.758, "b": 3.601, "c": 5.502}, "sites": [["Ni", "2q", 0, 0, 0.2324], ["Pt", "1f", 0.5, 0.5, 0], ["Au", "1h", 0.5, 0.5, 0.5]], "relaxed_in": "r²SCAN", "starting_structure": "a calculated one from the Alexandria database"}, "values": {"plasma_frequency_eV": 5.73, "rms_fermi_velocity_1e5_m_per_s": 4.34, "resistivity_times_mean_free_path_1e-16_ohm_m2": 8.64, "lowest_plasma_frequency_eV": 5.51, "highest_plasma_frequency_eV": 5.86, "resistivity_times_mean_free_path_along_best_axis_1e-16_ohm_m2": 7.98, "resistivity_times_mean_free_path_along_worst_axis_1e-16_ohm_m2": 9.99, "spin_polarisation_of_current_percent": 40}, "ground_state": {"method": "r²SCAN", "program": "dft", "energy_above_hull_meV_per_atom": 80, "magnetic_order": "ferromagnetic"}, "notes_on_the_results": {"notes": ["The plasma frequency is 5.86 eV along a, 5.80 along c and 5.51 along b, with a root mean square of 5.73.", "The resistivity times λ is 7.98 × 10⁻¹⁶ Ω m² along a, 8.22 along c and 9.99 along b, with a harmonic mean of 8.64.", "The mean plasma frequency is 4.80 eV for the majority spin and 3.12 eV for the minority spin, which add in squares. In these sums the two spins have 0.15 and 0.76 states per eV and atom, with root-mean-square velocities of 9.05 and 2.58 × 10⁵ m/s. With one relaxation time, the current's spin polarisation is 40%, in favour of the majority spin."]}, "run_times": {"this_property": ["r²SCAN single point with band energies, 6 runs (4 atoms, 3,900 k-points, spin-polarised): from 27 s (bands at 320 k-points) to 41 s (bands at 733 k-points) on 16 vCPUs (Intel Xeon), summing to 3.4 min.", "BoltzTraP2, band interpolation and Boltzmann transport, 3 runs (4 atoms, 13 bands): from 25 s (230 irreducible k-points) to 37 s (1,467 irreducible k-points) on 4 vCPUs (Intel Xeon), summing to 90 s.", "Together these used 61 vCPU-minutes."]}}